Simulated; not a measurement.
{"formula": "Sr2PtAmO6", "space_group": "P2_1/c", "property": "refractive index and optical absorption", "method": {"name": "r²SCAN by independent particles, moved to HSE06's gap, without excitons, local fields, phonons or spin–orbit coupling", "program": "dft", "known_error": "We have no test on magnets, and in our tests on 54 other crystals with direct gaps over 1.2 eV, it missed the refractive index measured below the gap by 3% on average."}, "notes": ["Spin–orbit coupling, which is left out, splits a partly filled f shell, and may change the gap and this spectrum markedly.", "The onsets share the error of HSE06's gap. We have no test on such magnets, and in our tests on four magnetic dioxides of actinides HSE06 missed the measured gap by 0.3 eV on average.", "Coordinates of k are in the reciprocal axes of the conventional cell.", "The remaining notes are on the crystal's structure and ground state.", "Nearly all the compounds of Am from which the hull is built are copies of like elements' compounds, so a missing competing phase is likelier than usual.", "A partly filled 5f shell has several states in r²SCAN, and a calculation can end in one that is up to 0.1 eV per atom above the lowest, with another gap and another ranking of the magnetic orders. In our tests against measurement, r²SCAN bound trivalent americium too weakly, by about 0.8 eV for each Am atom, and tetravalent by 0.4. So it can make americium divalent where it really isn't.", "The ground state's moments on americium are the spins alone, without the orbital moments that spin–orbit coupling brings. In trivalent americium, the usual kind, the orbital moment cancels the spin, so americium may really have no moment.", "r²SCAN puts the filled 5f levels of americium too high and the empty ones too low, so the real gap may be much wider than r²SCAN's, as it was by 1.5 to 2 eV in our tests of three dioxides.", "r²SCAN can choose the wrong magnetic order, or give one to a crystal that really has none."], "caution": "Some of these results are doubtful; see the notes after them.", "values": {"refractive_index_at_long_wavelengths": 2.46, "electronic_permittivity": 6.05, "refractive_index_at_589_nm": 3.26, "refractive_index_at_589_nm_by_polarisation": {"nearly perpendicular to the ab plane": 2.93, "along b": 3.38, "at 4° from a": 3.47}, "birefringence_at_long_wavelengths": 0.037, "birefringence_at_589_nm": 0.546, "abbe_number": null, "onset_of_direct_absorption_at_1_per_μm_eV": 2.04, "onset_above_band_gap_eV": 0.03, "onset_of_direct_absorption_at_10_per_μm_eV": 2.13, "direct_absorption_at_589_nm_per_μm": 8.5, "efficiency_of_an_ideal_solar_cell_0.5_μm_thick_by_direct_absorption_percent": 21.5}, "structure": {"cell": {"a": 5.827, "b": 5.88, "c": 9.933, "beta": 124.95}, "sites": [["Sr", "4e", 0.2373, 0.038, 0.7476], ["Pt", "2a", 0, 0, 0], ["Am", "2d", 0.5, 0, 0.5], ["O", "4e", 0.1596, 0.2229, 0.4582], ["O", "4e", 0.2311, 0.7052, 0.459], ["O", "4e", 0.3208, 0.0215, 0.2394]], "relaxed_in": "r²SCAN", "starting_structure": "a guess, made by putting other elements into another crystal's structure, with its cell estimated from like compounds, by learned potentials and a fit to DFT's volumes"}, "ground_state": {"method": "r²SCAN", "program": "dft", "energy_above_hull_meV_per_atom": 0, "magnetic_order": "ferromagnetic"}, "notes_on_the_results": {"notes": ["Every transition is moved up by 1.48 eV, which makes the least direct gap 2.04 eV, as in HSE06. The band gap in HSE06 is 2.00 eV, and without phonons nothing is absorbed between the two.", "The transition across r²SCAN's least direct gap, at the zone-boundary point k = (0, 0.5, 0.5), is forbidden or nearly so: its Kane energy 2|p|²/m is under 0.01 eV. No transition at that point up to 3.0 eV higher has a mean Kane energy of 1 eV. But absorption is strong just above that gap, so the transition across the least direct gap doesn't describe the edge.", "The polarisations' onsets lie close together: their spread, from where one reaches 1 per μm to where all do, is 0.03 eV.", "Up to 9 eV, the mean ε₂, smoothed by 0.1 eV, has 5 peaks, of which the lowest in energy and the most prominent are 4.7 at 2.4 eV, 3.1 at 4.4 eV, 4.9 at 6.2 eV and 5.5 at 7.9 eV.", "Light of 589 nm lies above the direct gap, so the index there is the real part of a complex one, which we haven't tested and which can change fast with the wavelength. The mean index doesn't rise from 656 nm to 486, where it is 2.85 and 2.46, so it has no Abbe number.", "Sunlight (AM1.5G) offers 14.6 mA/cm² above the band gap of 2.00 eV, of which a film 500 nm thick on a mirror, with no reflection at its front, absorbs 13.7. With only the radiative loss of a perfect absorber with that gap, a film's efficiency would be 21.5%. That is as uncertain as the absorption near the edge.", "The shift exceeds the gap that it corrects, so the strength of the absorption near the edge is uncertain. Where that absorption is strong, the index is uncertain too, even at long wavelengths. In a magnet one shift for all transitions is crude, and those within an ion's own shell, which colour many such crystals, are missing. With Am, spin–orbit coupling could lower the edge by anything from almost nothing to about 1.2 eV, and no value from this spectrum is corrected for that. If p, d or f levels of Pt and Am form a band edge, spin–orbit coupling mixes them, which can brighten a weak or forbidden transition, though not one that parity forbids. r²SCAN misplaces the f levels of Am, so the transitions from or to them are unreliable."]}, "run_times": {"this_property": ["HSE06 single point with band energies, 2 runs (20 atoms, 30 k-points, bands at 7 k-points, spin-polarised): 8.1 to 9.9 min each on 16 vCPUs (Intel Xeon).", "PBEsol+U single point, 2 runs (20 atoms, 8 k-points, spin-polarised): 29 to 46 s each on 4 vCPUs (Intel Xeon).", "PBEsol+U search for the lowest filling of the orbitals (20 atoms, 8 k-points, spin-polarised, light settings): 3.3 min on 4 vCPUs (Intel Xeon).", "r²SCAN single point with independent-particle optics, 2 runs (20 atoms, 150 k-points, spin-polarised): 2.0 min (1 k-point for the optics, 80 empty bands) and 15 min (114 empty bands, k·p interpolation between the k-points) on 16 vCPUs (Intel Xeon).", "Together these used 9.6 vCPU-hours."]}}